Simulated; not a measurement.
{"formula": "PbPdUO6", "space_group": "P-31c", "property": "band gap", "method": {"name": "HSE06, without phonons or spin–orbit coupling, but for the values that name the coupling", "program": "dft", "known_error": "In our three tests on gaps that end in an empty f level, HSE06 without spin–orbit coupling lay 0 to 1.1 eV above the measured optical gap."}, "notes": ["HSE06's band edges were sought on its k-mesh, at points where the ground state's bands lie at or near their edges, and where its own levels pointed to a narrower gap. So a place that symmetry doesn't fix is usually taken from those bands, and is only rough.", "The change that spin–orbit coupling makes to the gap is from HSE06 made self-consistent with it.", "Coordinates of k are in the reciprocal axes of the conventional cell."], "values": {"band_gap_eV": 2.39, "gap_type": "indirect, but nearly direct", "valence_top_at": "near k = (0.66, −0.31, 0.46)", "conduction_bottom_at": "Γ", "least_direct_gap_eV": 2.42, "least_direct_gap_at": "Γ", "band_gap_with_spin_orbit_eV": 2.33, "least_direct_gap_with_spin_orbit_eV": 2.35}, "structure": {"cell": {"a": 5.39, "c": 10.817}, "sites": [["Pb", "2b", 0, 0, 0], ["Pd", "2c", "1/3", "2/3", 0.25], ["U", "2d", "2/3", "1/3", 0.25], ["O", "12i", 0.0104, 0.369, 0.1468]], "relaxed_in": "r²SCAN", "starting_structure": "a calculated one from the Alexandria database"}, "ground_state": {"method": "r²SCAN", "program": "dft", "energy_above_hull_meV_per_atom": 50, "band_gap_eV": 1.37, "band_gap_with_spin_orbit_eV": 1.26, "magnetic_order": "none"}, "run_times": {"this_property": ["HSE06 single point with band energies, 2 runs (18 atoms): 23 s (18 k-points, bands at 2 k-points) and 2.3 min (75 k-points, bands at 5 k-points) on 16 vCPUs.", "HSE06+SOC single point with band energies (18 atoms, 18 k-points, bands at 2 k-points): 4.0 min on 32 vCPUs (Intel Xeon).", "Together these used 2.8 vCPU-hours."]}}